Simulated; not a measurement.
{"formula": "LaMn2O5", "space_group": "Pbam", "property": "surface energy and band edges", "of": {"face": "(1 1 0)", "terminations": ["half a plane of O, with Mn at 0.21 Å, 2 O at 0.54 Å, La at 0.69 Å and 3 O at 1.10 Å beneath it as cut", "half a plane of O, with Mn at 0.81 Å, La at 1.00 Å, 4 O at 1.16 Å, La at 1.31 Å, Mn at 1.50 Å, 2 O at 2.31 Å, Mn at 2.52 Å, 2 O at 2.84 Å, La at 3.00 Å and 4 O at 3.44 Å beneath it as cut"]}, "method": {"name": "r²SCAN+U (U = 1.7 eV on Mn) on a slab", "program": "dft"}, "notes": ["The cut leaves half of one plane on each side, and a face that ends in a whole plane can have very different values.", "The cut breaks 12.0 La–O (2.41 to 2.58 Å) and 7.5 Mn–O (1.91 to 2.15 Å) bonds per nm², for the two new faces together.", "The slab's two sides differ, so its energy and stress are their means, and any pair of numbers is in the order of the terminations.", "With a U, the d or f electrons at a face may have several states, and no other was sought.", "The slab is bare and stoichiometric. A learned potential (PET-OMat) chose its cut.", "The remaining notes are on the crystal's structure and ground state.", "In our tests on oxides, the gap in r²SCAN with a U missed measured ones by 0.5 eV on average, and was about as often too wide as too narrow.", "r²SCAN+U can choose the wrong magnetic order, or give one to a crystal that really has none."], "caution": "Some of these results are doubtful; see the notes after them.", "values": {"mean_surface_energy_J_per_m2": null, "ionisation_energy_eV": null, "electron_affinity_eV": null}, "structure": {"cell": {"a": 7.695, "b": 8.715, "c": 5.744}, "sites": [["La", "4g", 0.1462, 0.3268, 0], ["Mn", "4e", 0, 0, 0.2594], ["Mn", "4h", 0.0886, 0.6485, 0.5], ["O", "4f", 0, 0.5, 0.281], ["O", "4g", 0.1524, 0.0499, 0], ["O", "4h", 0.1507, 0.061, 0.5], ["O", "8i", 0.0942, 0.7946, 0.2524]], "relaxed_in": "r²SCAN+U (U = 1.7 eV on Mn)", "starting_structure": "a calculated one from the Materials Project", "slab": {"atoms": 192, "thickness_A": 17.3, "surface_cell": {"a": 5.74, "b": 23.25, "gamma": 90.0}}}, "ground_state": {"method": "r²SCAN+U", "program": "dft", "energy_above_hull_meV_per_atom": 0, "magnetic_order": "antiferromagnetic"}, "notes_on_the_results": {"notes": ["As cut, the slab has an electric field inside, from a polar cut or from charge that passes between its sides, and it wasn't relaxed. Another termination of this face needn't have one. Such a field tilts a slab's levels, and makes its energy depend on its thickness. So its figures are unreliable, and none is given as a value."], "on_the_method": {"known_error": "None applies, since it gives no value."}}, "run_times": {"this_property": ["The learned potential PET-OMat, first guess at the structure, which DFT may not use (64 atoms): 9 s on 4 vCPUs (AMD EPYC).", "The learned potential PET-OMat, screening and relaxations of candidate slabs, 5 runs: from 12 s (at most 96 atoms) to 16 min (at most 200 atoms, 9 faces) on 16 vCPUs (AMD EPYC), summing to 23 min.", "r²SCAN+U relaxation in a fixed cell, 11 runs (spin-polarised): from 2.2 min (64 atoms, 20 k-points, 6 steps) to 15 min (128 atoms, 12 k-points, cell with vacuum, 8 steps) on 16 vCPUs (AMD EPYC), summing to 69 min.", "r²SCAN+U single point, 19 runs (spin-polarised): from 38 s (64 atoms, 20 k-points) to 14 min (192 atoms, 10 k-points, cell with vacuum) on 16 vCPUs, summing to 1.7 h.", "r²SCAN+U single point, 3 runs (spin-polarised, cell with vacuum): from 21 min (128 atoms, 80 k-points) to 39 min (192 atoms, 30 k-points) on 32 vCPUs, summing to 87 min.", "r²SCAN+U single point with band energies, 4 runs (spin-polarised): from 25 s (64 atoms, 12 k-points, bands at 1 k-point) to 23 min (192 atoms, 10 k-points, bands at 14 k-points, cell with vacuum) on 16 vCPUs, summing to 57 min.", "HSE06 single point with band energies (64 atoms, 8 k-points, bands at 2 k-points, spin-polarised): 1.8 min on 32 vCPUs (AMD EPYC).", "HSE06 single point, 3 runs (spin-polarised, cell with vacuum): from 2.0 h to 5.1 h (both of those: 128 atoms, 3 k-points) on 32 vCPUs, summing to 9.2 h.", "Together these used 409 vCPU-hours.", "These runs were for 5 cuts of its faces together."]}}